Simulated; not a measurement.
{"formula": "Ba2Rh2Ga3", "space_group": "C2/m", "property": "electric field gradients and quadrupole couplings", "method": {"name": "r²SCAN", "program": "dft", "known_error": "In our tests on 74 crystals, 83 quadrupole couplings of various elements lay typically 10% from the measured ones, and within 25% four times in five, though small ones can be far off."}, "notes": ["The gradients are for atoms at rest. Vzz is the tensor's principal value of largest size. A coupling is the size of eQVzz/h, for the isotope's tabulated quadrupole moment Q (Stone, IAEA, INDC(NDS)-0833, 2021). A site's number counts its element's sites in the structure's order."], "caution": "Some of these results are doubtful; see the notes after them.", "structure": {"cell": {"a": 11.612, "b": 4.056, "c": 7.992, "beta": 121.11}, "sites": [["Ba", "4i", 0.3627, 0, 0.2444], ["Rh", "4i", 0.3849, 0, 0.7907], ["Ga", "2a", 0, 0, 0], ["Ga", "4i", 0.1611, 0, 0.4374]], "relaxed_in": "r²SCAN", "starting_structure": "a calculated one from the Open Quantum Materials Database"}, "values": {"sites": {"Ba": {"Vzz_1e21_V_per_m2": -17.4, "asymmetry": 0.36, "isotope": "137Ba", "quadrupole_coupling_size_MHz": 99.4, "highest_NQR_line_MHz": 50.8}, "Rh": {"Vzz_1e21_V_per_m2": -9.94, "asymmetry": 0.91}, "Ga1": {"Vzz_1e21_V_per_m2": 12.2, "asymmetry": 0.85, "Vzz_axis": "at 82° to its shortest bond (to Rh)", "isotope": "69Ga", "quadrupole_coupling_size_MHz": 50.5, "highest_NQR_line_MHz": 28.1}, "Ga2": {"Vzz_1e21_V_per_m2": 6.72, "asymmetry": 0.57, "Vzz_axis": "at 75° to its shortest bond (to Rh)", "isotope": "69Ga", "quadrupole_coupling_size_MHz": 27.8, "highest_NQR_line_MHz": 14.6}}}, "ground_state": {"method": "r²SCAN", "program": "dft", "energy_above_hull_meV_per_atom": 64, "magnetic_order": "none"}, "notes_on_the_results": {"notes": ["By Löwdin's projections, Ga1's p orbital along the axis of Vzz holds 0.59 electrons, and the two across it 0.77 each on average; Ga2's p orbital along the axis of Vzz holds 0.65 electrons, and the two across it 0.72 each on average. These counts move charge from anions to cations, so they compare only between sites with like neighbours, and to about 0.03 electron. In our tests an imbalance of under 0.2 electron followed the gradient poorly.", "At Ba and Rh, a coarser mesh of k-points may change the gradient by up to a quarter, or by 0.04 × 10²¹ V/m² where it is small.", "Where the asymmetry is near 1, Vzz's sign and axis say little."]}, "run_times": {"this_property": ["r²SCAN single point with electric field gradients, 2 runs (7 atoms): 20 s (1,176 k-points) and 36 s (2,673 k-points) on 16 vCPUs (AMD EPYC).", "r²SCAN single point (7 atoms, 640 k-points): 18 s on 16 vCPUs (AMD EPYC).", "Together these used 20 vCPU-minutes."]}}